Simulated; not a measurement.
{"formula": "Na2MnSn2S6", "space_group": "C2/m", "property": "magnetic ground state among collinear orders", "method": {"name": "r²SCAN", "program": "dft", "known_error": "On insulators without a U in our tests, it told rightly whether a magnet has a net moment or is an antiferromagnet in 124 of 135, missed measured ordered moments by 0.4 μB on average, and gave an order to 9 of 22 that really have none. Its competing phases and elements may have used any of our builds. Put on one zero, their energies agreed within 0.13 meV per atom in nine of ten, but about one magnetic run in fifty ended in another state."}, "notes": ["The moments are spins alone, and a site's is that within a sphere whose radius is about 0.4 of its atom's shortest bond.", "The values with spin–orbit coupling rest on a further run, with no atom moved and the spins started along c. All the others leave it out.", "The nearest spins form triangles, whose three spins can't all be opposed. So a non-collinear order, which this search leaves out, may be lower."], "caution": "Some of these results are doubtful; see the notes after them.", "structure": {"cell": {"a": 6.448, "b": 11.168, "c": 7.104, "beta": 107.74}, "sites": [["Na", "4g", 0, 0.1646, 0], ["Mn", "2c", 0, 0, 0.5], ["Sn", "4h", 0, 0.332, 0.5], ["S", "4i", 0.2668, 0, 0.2925], ["S", "8j", 0.2395, 0.171, 0.7141]], "relaxed_in": "r²SCAN", "starting_structure": "a calculated one from the Alexandria database"}, "values": {"magnetic_order": "antiferromagnetic", "kind_of_order_is_decided_in_this_method": true, "net_moment_μB_per_formula_unit": 0.0, "site_moments_μB": {"Mn": [4.37, -4.37]}, "with_spin_orbit": {"sizes_of_spin_moments_μB": {"Mn": 4.37}}, "without_it_on_the_same_k_points": {"sizes_of_spin_moments_μB": {"Mn": 4.37}}, "list_of_orders": [{"order": "the ground state's order (spins opposed in 2/3 of the Mn–Mn pairs at 6.45 Å and none at 7.10 Å)", "energy_meV_per_magnetic_atom": -4.1}, {"order": "spins opposed in 2/3 of the Mn–Mn pairs at 6.45 Å and all at 7.10 Å", "energy_meV_per_magnetic_atom": -3.9}, {"order": "spins opposed in none of the Mn–Mn pairs at 6.45 Å and all at 7.10 Å", "energy_meV_per_magnetic_atom": -0.4}, {"order": "parallel spins", "energy_meV_per_magnetic_atom": 0}]}, "ground_state": {"method": "r²SCAN", "program": "dft", "energy_above_hull_meV_per_atom": 0}, "notes_on_the_results": {"notes": ["By their coarse meshes of k-points, the list's energies can be several meV off.", "Spins are opposed in 2/3 of the Mn–Mn pairs at 6.45 Å and in none at 7.10 Å. The spins form alternating (110) layers, 5.4 Å apart. With its spins parallel, the net moment is 5.00 μB per formula unit, which counts the spin outside the spheres too.", "This is the lowest state found from six collinear starts. The list's distances and energies, per Mn, are from rougher runs with fewer k-points, on the structure relaxed from parallel spins. With the full k-points, and relaxed only where that promised a gain, this state lies 4.1 meV per Mn below parallel spins. Relaxing this order promised next to no gain, so its structure is the one to which the parallel start relaxed.", "Without a U, the gap in r²SCAN of a compound with moments on an open d shell can be several times too narrow."]}}